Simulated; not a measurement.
{"formula": "Sr6CuZn", "space_group": "Amm2", "property": "magnetic ground state among collinear orders", "method": {"name": "r²SCAN", "program": "dft", "known_error": "On metals with no moment on V to Ni or in an f shell in our tests, it told rightly whether a magnet has a net moment or is an antiferromagnet in 4 of 7, gave moments to 7 of 18 that have no magnetic order, and made weak magnets' moments several times too large. Its competing phases and elements may have used any of our builds. Put on one zero, their energies agreed within 0.13 meV per atom in nine of ten, but about one magnetic run in fifty ended in another state."}, "notes": ["The moments are spins alone, and a site's is that within a sphere whose radius is about 0.4 of its atom's shortest bond.", "A label such as Sr1 counts that element's sites, in the structure's order.", "The polarisation is averaged over about 0.1 eV.", "r²SCAN can give a metal moments that are too large, or that the real one lacks, and can choose the wrong order."], "caution": "Some of these results are doubtful; see the notes after them.", "structure": {"cell": {"a": 4.318, "b": 11.614, "c": 14.659}, "sites": [["Sr", "2a", 0, 0, 0], ["Sr", "2b", 0.5, 0, 0.2435], ["Sr", "4d", 0, 0.1837, 0.7516], ["Sr", "4e", 0.5, 0.1774, 0.4991], ["Cu", "2a", 0, 0, 0.5923], ["Zn", "2b", 0.5, 0, 0.6683]], "relaxed_in": "r²SCAN", "starting_structure": "a calculated one from the Alexandria database"}, "values": {"magnetic_order": "ferrimagnetic", "kind_of_order_is_decided_in_this_method": true, "net_moment_μB_per_formula_unit": 0.04, "magnetisation_T": 0.001, "site_moments_μB": {"Sr1": -0.06, "Sr2": 0.09}, "spin_polarisation_at_fermi_level_percent": 4, "list_of_orders": [{"order": "weak moments", "energy_meV_per_magnetic_atom": 0}, {"order": "no moments", "energy_meV_per_magnetic_atom": 29}]}, "ground_state": {"method": "r²SCAN", "program": "dft", "energy_above_hull_meV_per_atom": 58}, "notes_on_the_results": {"notes": ["By their coarse meshes of k-points, the list's energies can be several meV off.", "Spins are opposed in all of the Sr1–Sr2 pairs at 4.17 Å and in none of the Sr1–Sr1 pairs at 4.32 Å.", "This is the lowest state found from two collinear starts. The list's distances and energies, per magnetic atom, are from rougher runs with fewer k-points, on the structure relaxed from parallel spins. With the two compared states relaxed and with the full k-points, the best other state whose large spins aren't parallel, which has no moments, lies 29 meV per magnetic atom higher. The atoms that count as magnetic here are 1/3 of the Sr."]}}